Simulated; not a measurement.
{"formula": "Sr3Sc2O5Se", "space_group": "P4/mmm", "property": "infrared spectrum", "method": {"name": "r²SCAN, from the harmonic vibrations at Γ and the Born charges", "program": "dft", "known_error": "In our tests of r²SCAN on 200 measured infrared and Raman lines of 41 crystals, half of the frequencies were within 1.6% and nine in ten within 7%, soft ones worst, but no intensity was compared with a measurement."}, "notes": ["By symmetry, the optical modes are 3A1g + B1g + 4Eg, seen in Raman spectra alone; 5A2u + 6Eu, seen in infrared spectra alone; and B2u, seen in neither.", "Only a few kinds of bond are examined in naming a mode's motion, so it may also stretch others.", "The lines are at their harmonic, transverse frequencies. Stability away from Γ wasn't calculated. Intensities are areas, averaged over directions and for a mole of the formula as it's written. A relative one has the largest as 100, and is null where symmetry forbids the line. Brackets give the direction of the field that is absorbed. Only the main shares of the kinetic energy are given.", "The remaining notes are on the crystal's structure and ground state.", "The gap in r²SCAN is typically 20 to 30% too narrow, by our tests."], "caution": "Some of these results are doubtful; see the notes after them.", "structure": {"cell": {"a": 4.089, "c": 10.923}, "sites": [["Sr", "1a", 0, 0, 0], ["Sr", "2g", 0, 0, 0.3407], ["Sc", "2h", 0.5, 0.5, 0.1806], ["O", "1c", 0.5, 0.5, 0], ["O", "4i", 0, 0.5, 0.2038], ["Se", "1d", 0.5, 0.5, 0.5]], "relaxed_in": "r²SCAN", "starting_structure": "a calculated one, made by putting other elements into a structure from the Materials Project or the Crystallography Open Database and relaxing it with the learned potential PET-OMat"}, "values": {"infrared_active_lines": 11, "strongest_line_cm-1": 316, "its_intensity_km_per_mol": 3032, "total_intensity_km_per_mol": 10003, "highest_polar_longitudinal_frequency_cm-1": 811, "lines": [{"frequency_cm-1": 28, "symmetry": "Eu (⊥ c)", "relative_intensity": 15, "raman_active": false, "kinetic_energy": "Sr 85%"}, {"frequency_cm-1": 54, "symmetry": "A2u (∥ c)", "relative_intensity": 14, "raman_active": false, "kinetic_energy": "Se 50%, Sr 44%"}, {"frequency_cm-1": 67, "symmetry": "Eg", "relative_intensity": null, "raman_active": true, "kinetic_energy": "Sr 71%, O 15%"}, {"frequency_cm-1": 95, "symmetry": "Eu (⊥ c)", "relative_intensity": 2, "raman_active": false, "kinetic_energy": "Se 81%"}, {"frequency_cm-1": 145, "symmetry": "A2u (∥ c)", "relative_intensity": 0, "raman_active": false, "kinetic_energy": "Sc 30%, Sr 30%, Se 27%"}, {"frequency_cm-1": 152, "symmetry": "A1g", "relative_intensity": null, "raman_active": true, "kinetic_energy": "Sr 79%, O 15%"}, {"frequency_cm-1": 159, "symmetry": "Eu (⊥ c)", "relative_intensity": 17, "raman_active": false, "kinetic_energy": "Sr 43%, O 43%"}, {"frequency_cm-1": 179, "symmetry": "A2u (∥ c)", "relative_intensity": 4, "raman_active": false, "kinetic_energy": "Sr 71%, Sc 17%"}, {"frequency_cm-1": 198, "symmetry": "Eg", "relative_intensity": null, "raman_active": true, "kinetic_energy": "Sc 40%, O 31%, Sr 29%"}, {"frequency_cm-1": 206, "symmetry": "B2u", "relative_intensity": null, "raman_active": false, "kinetic_energy": "O 100%"}, {"frequency_cm-1": 220, "symmetry": "B1g", "relative_intensity": null, "raman_active": true, "kinetic_energy": "O 100%"}, {"frequency_cm-1": 232, "symmetry": "Eu (⊥ c)", "relative_intensity": 4, "raman_active": false, "kinetic_energy": "O 76%"}, {"frequency_cm-1": 283, "symmetry": "A1g", "relative_intensity": null, "raman_active": true, "kinetic_energy": "Sc 52%, O 29%, Sr 19%"}, {"frequency_cm-1": 310, "symmetry": "Eg", "relative_intensity": null, "raman_active": true, "kinetic_energy": "O 63%, Sc 37%"}, {"frequency_cm-1": 316, "symmetry": "Eu (⊥ c)", "relative_intensity": 100, "raman_active": false, "kinetic_energy": "O 56%, Sc 42%"}, {"frequency_cm-1": 339, "symmetry": "A2u (∥ c)", "relative_intensity": 42, "raman_active": false, "kinetic_energy": "O 68%, Sc 25%"}, {"frequency_cm-1": 486, "symmetry": "A1g", "relative_intensity": null, "raman_active": true, "kinetic_energy": "O 55%, Sc 42%"}, {"frequency_cm-1": 527, "symmetry": "Eg", "relative_intensity": null, "raman_active": true, "kinetic_energy": "O 91%", "motion": "stretches Sc–O"}, {"frequency_cm-1": 528, "symmetry": "Eu (⊥ c)", "relative_intensity": 89, "raman_active": false, "kinetic_energy": "O 92%", "motion": "stretches Sc–O"}, {"frequency_cm-1": 744, "symmetry": "A2u (∥ c)", "relative_intensity": 43, "raman_active": false, "kinetic_energy": "O 91%", "motion": "stretches Sc–O"}]}, "ground_state": {"method": "r²SCAN", "program": "dft", "energy_above_hull_meV_per_atom": 27, "magnetic_order": "none"}, "notes_on_the_results": {"notes": ["The second strongest line, at 528 cm⁻¹, is 89% as strong as the strongest, so a small error could make them change places.", "The Born charges, as means over directions and each element's atoms, are 2.48 for Sr, 4.02 for Sc, −2.65 for O and −2.23 for Se. A line's dipole needn't follow from the mean Born charges, since their principal values run from −4.30 to −1.70 for O.", "The polar mode at 28 cm⁻¹ is so soft that a small error in the forces would move it far."]}, "run_times": {"this_property": ["r²SCAN DFPT Γ-point phonons, permittivity and Born charges with their ground state (11 atoms, 64 k-points, further k-points of its own for the field's response): 17 s on 16 vCPUs (AMD EPYC)."]}}